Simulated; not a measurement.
{"formula": "Rh2AuIn4", "space_group": "R-3m", "property": "Mössbauer parameters", "of": {"nucleus": "197Au"}, "method": {"name": "r²SCAN", "program": "dft", "known_error": "Those of linear gold(I) were 11 to 38% too small, and those of square-planar gold(III) up to 1.9 mm/s off, most of all where the measured one is near zero."}, "notes": ["Spin–orbit coupling is left out, which can move the gradients at and beside Au and In. In our tests it moved some heavy elements' by next to nothing, and Bi's in Bi₂Se₃ by over half.", "The line was fitted to shifts from −1.47 to +2.45 mm/s, so one outside that range may be further off."], "values": {"sites": {"Au": {"isomer_shift_mm_per_s": null, "quadrupole_splitting_mm_per_s": -4.31, "Vzz_1e21_V_per_m2": -40.6, "asymmetry": 0, "Vzz_axis": "along c (towards a neighbouring Rh)"}}}, "structure": {"cell": {"a": 4.194, "c": 28.955}, "sites": [["Rh", "6c", 0, 0, 0.0967], ["Au", "3a", 0, 0, 0], ["In", "6c", 0, 0, 0.196], ["In", "6c", 0, 0, 0.3877]], "relaxed_in": "r²SCAN", "starting_structure": "a calculated one from the Alexandria database"}, "ground_state": {"method": "r²SCAN", "program": "dft", "energy_above_hull_meV_per_atom": 110, "magnetic_order": "none"}, "notes_on_the_results": {"notes": ["The parameters are for atoms at rest. Velocities are for the γ ray of 77.3 keV. The splitting has the sign of eQVzz, for the ground level's tabulated quadrupole moment Q of +547 mb (Stone, IAEA, INDC(NDS)-0833, 2021).", "At Au the isomer shift comes out as +3.34 mm/s.", "By Löwdin's projections in the DFT code, Au's d orbitals hold 9.64 electrons, and dxy + dx²−y² − (dxz + dyz)/2 − dz² is +0.03, with z along the axis of Vzz. These counts move charge from anions to cations, so they compare only between sites with like neighbours, and to about 0.03 electron. A positive imbalance makes Vzz more positive, but uneven p orbitals, which aren't counted, often outweigh it.", "The isomer shift is against a source in Pt, from the density at the nucleus by a straight line that is fitted to the measured shifts of 12 sites. It misses those by nearly a fifth of their range, so the shift isn't given as a value."]}, "run_times": {"this_property": ["r²SCAN single point with electric field gradients (7 atoms, 3,267 k-points): 41 s on 4 vCPUs (Intel Xeon).", "r²SCAN single point with electric field gradients on a coarser k-mesh as a check (7 atoms, 1,350 k-points): 24 s on 4 vCPUs (Intel Xeon).", "r²SCAN single point (7 atoms, 722 k-points): 30 s on 4 vCPUs (Intel Xeon).", "Together these used 6.3 vCPU-minutes."]}}